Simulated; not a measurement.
{"formula": "Ca9CdO10", "space_group": "C2/m", "property": "point defect", "of": {"defect": "Li on Cd's site"}, "method": {"name": "HSE06 supercell at one k-point, with the atoms held where r²SCAN left them after a search in PBEsol, and corrected for its size", "program": "VASP 6.6.1, with our DFT code for the band gap and the permittivities, and pydefect 0.10.1 for the correction", "known_error": "Only two deep acceptors' levels were checked, which were 0.06 and 0.13 eV deeper than measured; it binds localised holes less deeply than our study in r²SCAN, by up to 2 eV in the widest gaps."}, "notes": ["Charges from +1 to −1 were calculated, in a supercell of 60 atoms whose images lie 9.6 Å apart. There, at one mean-value k-point, away from Γ, VASP relaxed ten defect structures with PBEsol, and then, with r²SCAN, the best at each charge that the defect held. A relaxation stops, often at its first step in the second functional, once it is predicted to gain under 4 meV more in the first or 8 meV in the second, and that gain is counted. One that runs out of steps may have up to 50 meV left. The size correction (after Kumagai and Oba) uses a static permittivity of 14.3.", "Only the nearest neighbours are listed, so longer bonds may be left out.", "The remaining notes are on the crystal's structure and ground state.", "The gap in r²SCAN is typically 20 to 30% too narrow, by our tests."], "caution": "Some of these results are doubtful; see the notes after them.", "values": {"host_band_gap_eV": 5.09, "stable_charges": [0, -1], "further_charges_may_be_stable": true, "transition_levels": [{"charges": "0/-1", "above_valence_band_eV": null, "below_conduction_band_eV": null}]}, "structure": {"cell": {"a": 5.859, "b": 16.909, "c": 5.859, "beta": 109.48}, "sites": [["Ca", "2a", 0, 0, 0], ["Ca", "4g", 0, 0.2006, 0], ["Ca", "4g", 0, 0.4008, 0], ["Ca", "4h", 0, 0.0994, 0.5], ["Ca", "4h", 0, 0.301, 0.5], ["Cd", "2d", 0, 0.5, 0.5], ["O", "4i", 0.2477, 0, 0.7522], ["O", "8j", 0.2481, 0.1006, 0.248], ["O", "8j", 0.2501, 0.1998, 0.75]], "relaxed_in": "r²SCAN", "starting_structure": "a guess, made by putting other elements into another crystal's structure, and relaxing or resizing it with learned potentials"}, "ground_state": {"method": "r²SCAN", "program": "our DFT code", "energy_above_hull_meV_per_atom": 0, "magnetic_order": "none"}, "notes_on_the_results": {"notes": ["VASP then ran HSE06 on two of the defect's structures and on the perfect cell, with the atoms held. Those are the states that were stable in r²SCAN or might become so, and the hybrid hasn't tested any other charge. The valence-band top is the perfect cell's highest level, moved by r²SCAN's step from its k-point to the true top, and the gap of 5.1 eV is HSE06's by our DFT code.", "As the Fermi level rises through the gap, the defect's charge goes from 0 to −1. (0/−1) isn't settled: at a charge of 0, the study in r²SCAN, with self-interaction taken out, traps its hole, and the hybrid binds it less than that study does, and by under 0.6 eV if at all, on a structure from that study. It isn't known whether the defect can turn positive.", "Counting from the valence-band top, the study from r²SCAN's energies, in the same gap, has (0/−1) at 0.91 eV. That study's energy at a charge of 0 isn't plain r²SCAN's, whose self-interaction tends to spread a carrier. The trapped hole's energy is taken from its orbital, as calculated in the same structure without that carrier.", "At a charge of −1, it has 6 O at 2.41 to 2.47 Å, where Cd had 6 O at 2.41 Å.", "With self-interaction taken out, the study in r²SCAN traps a hole 0.91 eV from the valence-band top, at a charge of 0. Methods can differ by half an eV or more on such a carrier, even on one structure.", "These further numbers aren't settled. A state at a charge of 0 isn't counted, since a carrier is bound less than in r²SCAN with its self-interaction taken out. If it is counted, then by HSE06's own states, at 0 and −1, (0/−1) lies 0.41 eV above the valence-band top.", "No starting structure put a second hole into the first one's distortion, so a state with two may lie lower than any here, which would deepen its level or add one.", "HSE06 often makes so wide a gap too narrow, by a few tenths of an eV or, in the widest, by over 2 eV, so levels may lie further from one edge or both than is given, and one just inside the true gap may be missed."]}, "run_times": {"this_property": ["Our DFT code, r²SCAN single point (20 atoms, 40 k-points): 22 s on 4 vCPUs (Intel Xeon).", "Our DFT code, HSE06 single point with band energies (20 atoms, 24 k-points, bands at 4 k-points): 3.2 min on 16 vCPUs (Intel Xeon).", "Our DFT code, r²SCAN single point with band energies (20 atoms, 75 k-points, bands at 4 k-points): 43 s on 4 vCPUs (Intel Xeon).", "Our DFT code, r²SCAN DFPT Γ-point phonons, permittivity and Born charges with their ground state (20 atoms, 40 k-points, further k-points of its own for the field's response): 29 s on 16 vCPUs (AMD EPYC).", "pydefect, finite-size charge corrections, 13 runs: 2 to 4 s each on 4 vCPUs (AMD EPYC), summing to 45 s.", "Its runs, timed or not, include those on the perfect crystal, and the semilocal search for the defect's structures."]}}